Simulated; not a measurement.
{"formula": "SbPS", "space_group": "P1", "property": "Pockels effect", "method": {"name": "r²SCAN perturbation theory for χ⁽²⁾, the Raman tensors and the Born charges, and r²SCAN+rVV10 finite displacements for the vibrations at Γ, in a clamped cell at 0 K and at low optical frequency", "program": "The DFT code, with our own scripts for combining those by Veithen, Gonze and Ghosez's formula", "known_error": "In our tests on three crystals whose gaps in r²SCAN are under 1.5 eV, CdSe's r was 0.9 times the measured one, GaAs's 1.4 times, and CuCl's had the wrong sign."}, "notes": ["r is in Voigt's notation, with x along a and y in the plane of a and b. Symmetry gives the entries that aren't listed, and all change sign in the inverted crystal.", "Each largest value is over all polarisations of the light and directions of the field. The field's sense, which isn't given, is the one that makes r positive, and its parts' signs follow that.", "A field E changes the refractive index n by −n³rE/2.", "The electrons' and the ions' parts are given for the six largest entries only.", "The values leave out spin–orbit coupling.", "The remaining notes are on the crystal's structure and ground state.", "Without spin–orbit coupling, a narrow gap in r²SCAN+rVV10 of a compound of Sb, Te, Hg or Tl can be too wide as well as too narrow.", "With spin–orbit coupling a gap in r²SCAN+rVV10 is usually too narrow, so it needn't be nearer the real one than the gap without."], "values": {"largest_r_pm_per_V": 7.4, "largest_n3r_pm_per_V": 212, "largest_n3r_over_the_permittivity_along_the_field_pm_per_V": 19.8, "of_the_largest_r": {"light_polarised": "at θ = 81° from z and φ = 104° from x", "field": "at θ = 84° from z and φ = 136° from x", "electrons_part_pm_per_V": 1.39, "ions_part_pm_per_V": 6.01, "clamped_permittivity_along_the_field": 11.8, "vibrations_that_give_most": [{"frequency_cm-1": 272, "part_pm_per_V": 3.19, "kinetic_energy": "78% on P and 13% on Sb"}, {"frequency_cm-1": 211, "part_pm_per_V": 1.47, "kinetic_energy": "65% on P, 22% on S and 13% on Sb"}, {"frequency_cm-1": 80, "part_pm_per_V": 1.31, "kinetic_energy": "68% on Sb and 25% on S"}]}, "of_the_largest_n3r": {"light_polarised": "along b", "field": "at θ = 76° from z and φ = 126° from x", "refractive_index": 3.098, "r_pm_per_V": 7.11, "electrons_part_pm_per_V": 1.25, "ions_part_pm_per_V": 5.86, "vibrations_that_give_most": [{"frequency_cm-1": 272, "part_pm_per_V": 3.29, "kinetic_energy": "78% on P and 13% on Sb"}, {"frequency_cm-1": 211, "part_pm_per_V": 1.51, "kinetic_energy": "65% on P, 22% on S and 13% on Sb"}]}, "of_the_largest_n3r_over_the_permittivity": {"light_polarised": "at θ = 87° from z and φ = −61° from x", "field": "at θ = 66° from z and φ = 106° from x", "refractive_index": 3.136, "r_pm_per_V": 6.59, "electrons_part_pm_per_V": 1.19, "ions_part_pm_per_V": 5.4, "clamped_permittivity_along_the_field": 10.3, "vibrations_that_give_most": [{"frequency_cm-1": 272, "part_pm_per_V": 3.02, "kinetic_energy": "78% on P and 13% on Sb"}, {"frequency_cm-1": 211, "part_pm_per_V": 1.39, "kinetic_energy": "65% on P, 22% on S and 13% on Sb"}]}, "r_pm_per_V": {"r21": 5.13, "r33": 4.68, "r22": -4.3, "r11": -3.52, "r62": 2.68, "r41": 2.15, "r63": 1.99, "r53": -1.68, "r13": -1.37, "r52": 1.37, "r31": -0.77, "r43": 0.39, "r42": 0.37, "r12": -0.31, "r32": 0.18, "r61": -0.18, "r23": -0.16, "r51": -0.07}, "electrons_parts_pm_per_V": {"r21": 1.48, "r33": 2.45, "r22": -0.28, "r11": -1.34, "r62": 1.31, "r41": 0.69}, "ions_parts_pm_per_V": {"r21": 3.65, "r33": 2.22, "r22": -4.02, "r11": -2.18, "r62": 1.37, "r41": 1.47}, "refractive_indices_for_light_polarised": {"at θ = 63° from z and φ = 64° from x": 2.901, "at θ = 55° from z and φ = 175° from x": 3.101, "at θ = 47° from z and φ = −55° from x": 3.256}}, "structure": {"cell": {"a": 4.489, "b": 5.97, "c": 6.782, "alpha": 107.88, "beta": 91.25, "gamma": 112.28}, "sites": [["Sb", "1a", 0, 0, 0], ["Sb", "1a", 0.4163, 0.5598, 0.733], ["P", "1a", 0.0451, 0.5843, 0.0148], ["P", "1a", 0.4381, 0.703, 0.2799], ["S", "1a", 0.1951, 0.7753, 0.542], ["S", "1a", 0.7427, 0.0888, 0.3142]], "relaxed_in": "r²SCAN+rVV10", "starting_structure": "a calculated one from the Alexandria database"}, "ground_state": {"method": "r²SCAN+rVV10", "program": "dft", "energy_above_hull_meV_per_atom": 116, "magnetic_order": "none"}, "notes_on_the_results": {"notes": ["The electrons' response keeps r²SCAN's own gap, which is about 1.4 eV on its k-mesh, though a mesh can miss the band edges. The cell is clamped, as above its acoustic resonances, so the part that a piezoelectric strain adds is left out."]}, "run_times": {"this_property": ["r²SCAN DFPT Raman tensors and χ⁽²⁾ with their ground state (6 atoms, 80 k-points, 616-point k-mesh for the density and further k-points of its own for the field's response): 28 min on 16 vCPUs (Intel Xeon).", "r²SCAN+rVV10 finite-difference Γ-point phonons with their ground state (6 atoms, 160 k-points): 2.4 min on 16 vCPUs (Intel Xeon).", "r²SCAN DFPT permittivity and Born charges with their ground state (6 atoms, 160 k-points, further k-points of its own for the field's response): 53 s on 16 vCPUs (Intel Xeon).", "Together these used 8.3 vCPU-hours."]}}